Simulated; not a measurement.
{"formula": "Ag8Zn2Ga", "space_group": "C2/m", "property": "Bader charges", "method": {"name": "r²SCAN, with Bader's analysis of the density", "program": "our DFT code", "known_error": "In our tests on over 100 crystals, our DFT code's and VASP's mean charges of an element differed by 0.01 e in the median, and by about 0.3 e at most, in perchlorates, where our DFT code's match a calculation with all the electrons."}, "notes": ["Sites are numbered by element in the order of the structure's list, and are given only where an element's atoms differ by 0.05 e or more.", "A Bader charge is not an oxidation state: in a salt it's usually smaller, and in an alloy it also counts how the atoms share the space.", "Our own script averages the atoms' charges, and gives any maximum of the density on a bond between two like atoms of a non-metal or metalloid to those atoms.", "Electrons between the atoms, as in an electride, count as an atom's unless the density has a maximum there."], "values": {"mean_charges_e": {"Ag": -0.11, "Zn": 0.31, "Ga": 0.27}, "charges_of_unlike_sites_e": {"Ag1": -0.12, "Ag2": -0.11, "Ag3": -0.14, "Ag4": -0.08}, "mean_basin_volumes_Å3": {"Ag": 17.4, "Zn": 13.6, "Ga": 15.5}}, "structure": {"cell": {"a": 14.319, "b": 4.133, "c": 6.453, "beta": 107.52}, "sites": [["Ag", "4i", 0.097, 0, 0.4556], ["Ag", "4i", 0.18, 0, 0.9212], ["Ag", "4i", 0.3563, 0, 0.8005], ["Ag", "4i", 0.4542, 0, 0.2704], ["Zn", "4i", 0.2778, 0, 0.3585], ["Ga", "2a", 0, 0, 0]], "relaxed_in": "r²SCAN", "starting_structure": "a calculated one from the Alexandria database"}, "ground_state": {"method": "r²SCAN", "program": "our DFT code", "energy_above_hull_meV_per_atom": 22, "magnetic_order": "none"}, "run_times": {"this_property": ["Our DFT code, r²SCAN single point with Bader charges (11 atoms, 512 k-points): 15 s on 16 vCPUs (AMD EPYC)."]}}